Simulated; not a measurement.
{"formula": "CaPd2Zn2", "space_group": "I4/mmm", "property": "optical response and colour of a metal", "method": {"name": "r²SCAN", "program": "dft", "known_error": "In our tests on 21 metals, its reflectance near 633 nm missed the measured one by 4 percentage points in the median, but by 19 to 28 in copper, TiN and AuAl₂, and in an earlier test by 38 in VN."}, "notes": ["The spectrum is that of independent particles, without local fields or spin–orbit coupling. The free electrons' damping isn't calculated, but taken as 0.1 eV. The transitions between bands are smeared by 0.1 eV, and their lifetimes, which would smooth peaks and dips, are left out.", "A reflectance is a flat surface's at normal incidence, and the colour is that of its mirror reflection in daylight. They and ε are means over polarisations. The film is free-standing and has that mean ε, and the sunlight is AM1.5G. The sphere is far smaller than the wavelength, and a value for a range is a mean over photon energy.", "The lowest plasmon is taken as the first energy at which ε₁ rises through zero with an ε₂ under 2, or under 5 if that zero is sharp. The strongest peak of energy loss can lie far higher."], "values": {"unscreened_plasma_energy_of_free_electrons_eV": 5.32, "least_unscreened_plasma_energy_over_polarisations_eV": 4.36, "polarisation_of_plasmon_and_onset": "across c", "lowest_plasmon_eV": 6.91, "interband_onset_eV": null, "reflectance_percent": {"450 nm": 53, "550 nm": 65, "633 nm": 74, "650 nm": 75}, "permittivity_at_633_nm": {"ε1": -13, "ε2": 11}, "interband_ε2": {"0.5 eV": 57, "0.75 eV": 51, "1 eV": 53, "1.25 eV": 27, "1.5 eV": 20, "2 eV": 9.7, "3 eV": 7.7, "5 eV": 4.0}, "plasmonic_quality_−ε1/ε2_at_633_nm": 1.3, "colour_CIELAB": {"L*": 85, "a*": 3, "b*": 12, "C*": 12}, "sunlight_absorbed_by_an_opaque_piece_percent": 30, "daylight_through_a_10_nm_film_percent": 39, "width_of_hyperbolic_range_eV": 0.0, "absorption_of_a_small_sphere_in_water_um2_per_um3": {"400 to 700 nm": 27, "700 to 1350 nm": 3.8}, "mean_interband_ε2_from_800_to_2500_nm": 42}, "structure": {"cell": {"a": 4.071, "c": 11.252}, "sites": [["Ca", "2a", 0, 0, 0], ["Pd", "4e", 0, 0, 0.3831], ["Zn", "4d", 0, 0.5, 0.25]], "relaxed_in": "r²SCAN", "starting_structure": "a calculated one from the Open Quantum Materials Database"}, "ground_state": {"method": "r²SCAN", "program": "dft", "energy_above_hull_meV_per_atom": 76, "magnetic_order": "none"}, "notes_on_the_results": {"notes": ["The free electrons' plasma energy is 5.32 eV (5.7 across c and 4.4 along c). The plasmon is given for light polarised across c, where the crystal conducts best. With the transitions between bands, the lowest plasmon lies at 6.91 eV, where that polarisation's ε₁ rises through zero and ε₂, with the free electrons' part, is 1.8. By axis, the lowest plasmons are: 6.91 eV across c and 6.85 eV (a zero at 0.46 eV is too damped) along c.", "For light polarised across c, the ε₂ of the transitions between bands is already over 1 at 0.3 eV, the lowest energy that is looked at, so no onset is given. A clear window, in which it stays under 1 just above the plasmon, is looked for only where the plasmon lies under 5 eV.", "The absorption of a small sphere of it in water has no strong, clear peak between 0.5 and 5 eV, but rises to 122 μm² per μm³ by 5 eV. The sphere's plasmon needs ε₁ near −3.5 and a small ε₂.", "From 0.46 eV to 0.59 eV, ε₁ is negative for one polarisation and positive for another. But to count as hyperbolic it has to be larger in size than ε₂ in both, and no such range is 0.05 eV wide. Within that stretch it comes nearest at 0.52 eV, where ε is −92 + 68i across c and 10 + 101i along c."]}, "run_times": {"this_property": ["r²SCAN single point with independent-particle optics (5 atoms, 800 k-points, 400-point k-mesh for the optics, 80 bands, k·p interpolation between the k-points): 1.7 min on 4 vCPUs (Intel Xeon)."]}}